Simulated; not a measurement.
{"formula": "Sb2Se3", "space_group": "Pnma", "property": "the elastic constants, and the bulk, shear and Young's moduli, in a hybrid", "method": {"name": "small strains in a hybrid, starting from the crystal as relaxed in r²SCANh", "program": "dft", "run_in": "r²SCANh", "as_run": ["The DFT code strained the relaxed crystal in r²SCANh. Its stresses are corrected for a coarse k-mesh by runs of r²SCAN."], "by_quantity": ["bulk modulus: r²SCANh, Hill's mean"], "in_general": "The crystal is strained slightly along each independent direction, in the hybrid that relaxed it and its own magnetic order. Each cell's atoms are relaxed on a coarse k-mesh, and r²SCAN's change of stress on a fine one corrects for that, except in a magnetic or correlated insulator, or where a strain nearly closes r²SCAN's gap. The moduli are Hill's means at 0 K. The DFT code relaxes the crystal and each strained cell's atoms, and gives the stresses. Our own scripts combine them and fit the constants."}, "notes": ["The DFT code strained the relaxed crystal in r²SCANh. Its stresses are corrected for a coarse k-mesh by runs of r²SCAN."], "caution": "Some of these results are doubtful; see the notes after them.", "structure": {"cell": {"a": 12.423, "b": 3.984, "c": 11.869}, "sites": [["Sb", "4c", 0.0396, 0.25, 0.1717], ["Sb", "4c", 0.3616, 0.25, 0.9636], ["Se", "4c", 0.0507, 0.25, 0.6245], ["Se", "4c", 0.2043, 0.25, 0.311], ["Se", "4c", 0.3714, 0.25, 0.5562]], "relaxed_in": "r²SCANh", "starting_structure": "a measured one from the Crystallography Open Database"}, "values": {"bulk_modulus_in_GPa": 19, "shear_modulus_in_GPa": 10, "Young's_modulus_in_GPa": 26}, "notes_on_the_results": {"notes": ["Elastic constants in GPa (atoms relaxed under strains of about 1%, x along a and y in the plane of a and b): C₁₁ = 18.8, C₁₂ = 10.5, C₁₃ = 10.0, C₂₂ = 78.3, C₂₃ = 15.5, C₃₃ = 25.8, C₄₄ = 19.2, C₅₅ = 10.7, C₆₆ = 4.4.", "A polycrystal, by Hill's mean: bulk modulus 18.5 GPa, shear modulus 10.5 GPa, Young's modulus 26.5 GPa, Poisson's ratio 0.26. The crystal is so anisotropic that the mean is only a rough guide, since Reuss's and Voigt's bounds put the bulk modulus between 15.5 and 21.6 GPa and the shear modulus between 8.3 and 12.6 GPa.", "Held at the hybrid's lattice and not its own, and with its atoms relaxed, r²SCAN gives a bulk modulus of 18.2 GPa and a shear modulus of 10.2 GPa."]}, "run_times": {"this_calculation": ["r²SCAN relaxation in a fixed cell for the elastic constants, 7 runs (20 atoms, 32 k-points): from 65 s to 2.8 min (both of those: 7 steps) on 16 vCPUs, summing to 11 min.", "r²SCANh relaxation in a fixed cell for the elastic constants, 6 runs (20 atoms, 6 k-points): from 7.1 min (7 steps) to 11 min (6 steps) on 16 vCPUs (AMD EPYC), summing to 54 min.", "r²SCAN single point for the elastic constants, 12 runs (20 atoms): from 8 s (6 k-points) to 27 s (32 k-points) on 4 vCPUs (AMD EPYC), summing to 3.4 min.", "Together these used 18 vCPU-hours."]}}